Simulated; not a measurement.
{"formula": "Mo2Ga2Al7", "space_group": "C2/m", "property": "electric field gradients and quadrupole couplings", "method": {"name": "r²SCAN", "program": "dft", "known_error": "In our tests on 74 crystals, 83 quadrupole couplings of various elements lay typically 10% from the measured ones, and within 25% four times in five, though small ones can be far off."}, "notes": ["The gradients are for atoms at rest. Vzz is the tensor's principal value of largest size. A coupling is the size of eQVzz/h, for the isotope's tabulated quadrupole moment Q (Stone, IAEA, INDC(NDS)-0833, 2021). A site's number counts its element's sites in the structure's order."], "caution": "Some of these results are doubtful; see the notes after them.", "structure": {"cell": {"a": 6.999, "b": 8.189, "c": 6.518, "beta": 110.03}, "sites": [["Mo", "4i", 0.3902, 0, 0.6997], ["Ga", "4g", 0, 0.2657, 0], ["Al", "2c", 0, 0, 0.5], ["Al", "4i", 0.2079, 0, 0.9867], ["Al", "8j", 0.1901, 0.3038, 0.6586]], "relaxed_in": "r²SCAN", "starting_structure": "a calculated one from the Alexandria database"}, "values": {"sites": {"Mo": {"Vzz_1e21_V_per_m2": 4.33, "asymmetry": 0.6, "isotope": "95Mo", "quadrupole_coupling_size_MHz": 2.3, "highest_NQR_line_MHz": 0.651}, "Ga": {"Vzz_1e21_V_per_m2": 9.15, "asymmetry": 0.12, "isotope": "69Ga", "quadrupole_coupling_size_MHz": 37.9, "highest_NQR_line_MHz": 19.0}, "Al1": {"Vzz_1e21_V_per_m2": -5.04, "asymmetry": 0.5, "Vzz_axis": "towards a neighbouring Mo", "isotope": "27Al", "quadrupole_coupling_size_MHz": 17.9, "highest_NQR_line_MHz": 5.13}, "Al2": {"Vzz_1e21_V_per_m2": -1.93, "asymmetry": 0.23, "Vzz_axis": "towards a neighbouring Mo", "isotope": "27Al", "quadrupole_coupling_size_MHz": 6.84, "highest_NQR_line_MHz": 2.03}, "Al3": {"Vzz_1e21_V_per_m2": 2.75, "asymmetry": 0.72, "Vzz_axis": "at 67° to its shortest bond (to Ga)", "isotope": "27Al", "quadrupole_coupling_size_MHz": 9.75, "highest_NQR_line_MHz": 2.7}}}, "ground_state": {"method": "r²SCAN", "program": "dft", "energy_above_hull_meV_per_atom": 91, "magnetic_order": "none"}, "notes_on_the_results": {"notes": ["By Löwdin's projections, Al1's p orbital along the axis of Vzz holds 0.80 electrons, and the two across it 0.58 each on average; Al2's p orbital along the axis of Vzz holds 0.73 electrons, and the two across it 0.64 each on average; Al3's p orbital along the axis of Vzz holds 0.61 electrons, and the two across it 0.73 each on average. These counts move charge from anions to cations, so they compare only between sites with like neighbours, and to about 0.03 electron. In our tests such counts followed large changes of a gradient, but not always those of about 10%.", "At Mo and Ga, a coarser mesh of k-points may change the gradient by up to a quarter, or by 0.04 × 10²¹ V/m² where it is small."]}, "run_times": {"this_property": ["r²SCAN single point with electric field gradients, 2 runs (11 atoms): 8 s (504 k-points) and 14 s (1,080 k-points) on 16 vCPUs (AMD EPYC).", "r²SCAN single point (11 atoms, 504 k-points): 12 s on 16 vCPUs (AMD EPYC).", "Together these used 9.1 vCPU-minutes."]}}